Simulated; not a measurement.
{"formula": "MoOBr3", "space_group": "P2_1/c", "property": "refractive index and optical absorption", "method": {"name": "r²SCAN+U+rVV10 by independent particles, moved to HSE06's gap, without excitons, local fields, phonons or spin–orbit coupling", "program": "dft", "known_error": "We have no test on magnets, and in our tests on 54 other crystals with direct gaps over 1.2 eV, it missed the refractive index measured below the gap by 3% on average."}, "notes": ["In a magnet one shift for all transitions is crude, and those within an ion's own shell, which colour many such crystals, are missing. Local fields would lower the index and the absorption most for light polarised perpendicular to its chains.", "The onsets share the error of HSE06's gap. In our one test on a magnet of a 4d or 5d metal HSE06's gap was about 2 eV wider than the measured one, and in 44 magnetic insulators of 3d metals it missed by 0.7 eV on average.", "Coordinates of k are in the reciprocal axes of the conventional cell.", "The remaining notes are on the crystal's structure and ground state.", "r²SCAN+U+rVV10 can choose the wrong magnetic order, or give one to a crystal that really has none.", "A U can give moments to a compound with one d electron that really has none, as it does the metal SrVO₃, and VO₂, whose ions really pair."], "caution": "Some of these results are doubtful; see the notes after them.", "values": {"refractive_index_at_long_wavelengths": 2.43, "electronic_permittivity": 5.91, "refractive_index_at_589_nm": 3.02, "refractive_index_at_589_nm_by_polarisation": {"nearly perpendicular to the bc plane": 2.69, "at 4° from c": 3.14, "along b": 3.21}, "birefringence_at_long_wavelengths": 0.171, "birefringence_at_589_nm": 0.522, "abbe_number": null, "onset_of_direct_absorption_at_1_per_μm_eV": 2.04, "onset_above_band_gap_eV": 0.44, "onset_of_direct_absorption_at_10_per_μm_eV": 2.42, "direct_absorption_at_589_nm_per_μm": 5.9, "efficiency_of_an_ideal_solar_cell_0.5_μm_thick_by_direct_absorption_percent": 18.5}, "structure": {"cell": {"a": 3.872, "b": 11.466, "c": 12.081, "beta": 108.4}, "sites": [["Mo", "4e", 0.2001, 0.1188, 0.1188], ["O", "4e", 0.3644, 0.6113, 0.3887], ["Br", "4e", 0.1073, 0.6092, 0.6092], ["Br", "4e", 0.1125, 0.1699, 0.61], ["Br", "4e", 0.3298, 0.1101, 0.3302]], "relaxed_in": "r²SCAN+U+rVV10 (U = 2.7 eV on Mo)", "starting_structure": "a calculated one from the Materials Project"}, "ground_state": {"method": "r²SCAN+U+rVV10", "program": "dft", "energy_above_hull_meV_per_atom": 17, "magnetic_order": "antiferromagnetic", "kind_of_order_is_decided_in_this_method": false}, "notes_on_the_results": {"notes": ["Every transition is moved up by 0.45 eV, which makes the least direct gap 1.64 eV, as in HSE06. The band gap in HSE06 is 1.60 eV, and without phonons nothing is absorbed between the two.", "The transition across r²SCAN+U+rVV10's least direct gap, at the zone-boundary point k = (0, 0, 0.5), is forbidden or nearly so: its Kane energy 2|p|²/m is under 0.01 eV. The first transition at that point whose mean Kane energy is 1 eV or more lies 2.73 eV higher.", "Direct absorption that is under 1 per μm, but can still matter in a thick piece, begins at the least direct gap of 1.64 eV.", "Some polarisation reaches 1 per μm at 2.03 eV, and at 2.18 eV all of them do, a spread of 0.15 eV. The first polarisation lies at 4° from c and the last nearly perpendicular to the bc plane, 86° apart.", "Up to 9 eV, the mean ε₂, smoothed by 0.1 eV, has peaks of 6.1 at 3.4 eV, 4.7 at 4.3 eV and 5.1 at 6.5 eV.", "Light of 589 nm lies above the direct gap, so the index there is the real part of a complex one, which we haven't tested and which can change fast with the wavelength. The mean index rises by 0.3046 from 656 to 486 nm, for an Abbe number of 6.6, which doesn't count, since the crystal absorbs at or near those wavelengths.", "Sunlight (AM1.5G) offers 25.3 mA/cm² above the band gap of 1.60 eV, of which a film 500 nm thick on a mirror, with no reflection at its front, absorbs 15.6. With only the radiative loss of a perfect absorber with that gap, a film's efficiency would be 18.5%.", "The remaining notes are on the crystal's structure and ground state.", "The magnetic order is undecided, since the lowest states are too close to rank with confidence.", "The gap depends on the order: in r²SCAN+U+rVV10 and on the same k-points, another state, with a net moment of 1.0 μB per formula unit, has a gap that is 0.39 eV narrower.", "A U works against bonds between atoms of Mo or W, and favours moments in their place. In this crystal, atoms of Mo or W have moments, and their polyhedra share edges or faces. Not all such neighbours really bond. But if these do, their moments, their couplings and the gap may be false, and a form with shorter bonds may be more stable. An oxide may also seem much more stable than it is: of 36 with such moments, the U lowered the energy above the hull in 28, and by over 100 meV per atom in 11.", "The gap in r²SCAN+U+rVV10 may be too narrow, but a U on Mo or W can also open a gap in a crystal that is really a metal."]}, "run_times": {"this_property": ["HSE06 single point with band energies, 2 runs (20 atoms, 20 k-points, bands at 8 k-points, spin-polarised): 52 to 83 s each on 32 vCPUs (Intel Xeon).", "PBEsol+U single point, 2 runs (20 atoms, 6 k-points, spin-polarised): 17 to 23 s each on 4 vCPUs (Intel Xeon).", "PBEsol+U search for the lowest filling of the orbitals (20 atoms, 6 k-points, spin-polarised, light settings): 34 s on 4 vCPUs (Intel Xeon).", "r²SCAN+U+rVV10 single point with independent-particle optics (20 atoms, 90 k-points, 45-point k-mesh for the optics, 195 bands, k·p interpolation between the k-points, spin-polarised): 2.9 min on 16 vCPUs (Intel Xeon).", "r²SCAN+U+rVV10 single point with independent-particle optics (20 atoms, 90 k-points, 1 k-point for the optics, 50 empty bands, spin-polarised): 1.8 min on 16 vCPUs (Intel Xeon).", "Together these used 2.5 vCPU-hours."]}}